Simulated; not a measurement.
{"formula": "Mn3Si2Te6", "space_group": "P-31c", "property": "effective masses", "method": {"name": "r²SCAN+rVV10 without spin–orbit coupling or phonons, as the bare bands' conductivity masses, averaged over each edge's carriers at 300 K", "program": "The DFT code and BoltzTraP2 26.3.1", "known_error": "We have no test on magnets, whose masses depend strongly on the functional."}, "notes": ["A carrier's mass is the harmonic mean over directions.", "The distance to the next band is the least at one k-point, among the states within 0.1 eV of the edge.", "A density-of-states mass is that of one band with both spins which would hold as many carriers.", "Spin–orbit coupling on its heavy atoms can change the masses markedly.", "Spin–orbit coupling splits a degenerate valence top, and can make the holes' density-of-states mass lighter.", "The moments are held in their order, which a real crystal may have lost at 300 K. Another order, even of nearly the same energy, can halve or double a heavy mass.", "Coordinates of k are in the reciprocal axes of the conventional cell.", "The remaining notes are on the crystal's structure and ground state.", "Without a U, the gap in r²SCAN+rVV10 of a compound with moments on an open d shell can be several times too narrow.", "With spin–orbit coupling a gap in r²SCAN+rVV10 is usually too narrow, so it needn't be nearer the real one than the gap without.", "r²SCAN+rVV10 can choose the wrong magnetic order, or give one to a crystal that really has none."], "caution": "Some of these results are doubtful; see the notes after them.", "structure": {"cell": {"a": 7.026, "c": 14.075}, "sites": [["Mn", "2c", "1/3", "2/3", 0.25], ["Mn", "4f", "1/3", "2/3", 0.0018], ["Si", "4e", 0, 0, 0.0824], ["Te", "12i", 0.0024, 0.347, 0.6281]], "relaxed_in": "r²SCAN+rVV10", "starting_structure": "a calculated one from the Open Quantum Materials Database"}, "values": {"electron_mass_mₑ": 0.75, "electron_masses_by_direction_mₑ": {"in the ab plane": 0.55, "along c": 2.4}, "electron_density_of_states_mass_mₑ": 0.8, "effective_density_of_conduction_states_at_300_K_per_cm3": 1.8e+19, "conduction_bottom_at": "near k = (0.67, −0.33, 0.08)", "distance_to_the_next_conduction_band_of_its_spin_eV": 0.0, "distance_to_the_conduction_bottom_of_the_other_spin_eV": 0.16, "hole_mass_mₑ": 0.46, "hole_masses_by_direction_mₑ": {"in the ab plane": 0.37, "along c": 0.86}, "hole_density_of_states_mass_mₑ": 0.57, "effective_density_of_valence_states_at_300_K_per_cm3": 1.1e+19, "valence_top_at": "Γ", "distance_to_the_next_valence_band_of_its_spin_eV": 0.0, "distance_to_the_valence_top_of_the_other_spin_eV": 0.59}, "ground_state": {"method": "r²SCAN+rVV10", "program": "dft", "energy_above_hull_meV_per_atom": 3, "magnetic_order": "ferrimagnetic"}, "notes_on_the_results": {"notes": ["Two bands of one spin meet at the valence top.", "The gap of these bands, 0.61 eV, is well under HSE06's, 1.22, so their edges may be other states than the real ones, or have other shapes.", "The remaining notes are on the crystal's structure and ground state.", "In rougher runs, whose k-points may differ, another magnetic order has nearly the lowest one's energy, and a gap in r²SCAN+rVV10 that is about 0.4 eV wider.", "The ground state's band edges weren't searched for again with spin–orbit coupling, so its gap with that may be too wide."]}, "run_times": {"this_property": ["r²SCAN+rVV10 single point with band energies, 7 runs (22 atoms, 108 k-points, spin-polarised): from 21 s (bands at 1 k-point) to 2.4 min (bands at 320 k-points) on 16 vCPUs (AMD EPYC), summing to 10 min.", "BoltzTraP2, band interpolation and Boltzmann transport (22 atoms, 8 bands, 502 irreducible k-points): 16 s on 4 vCPUs (AMD EPYC).", "Together these used 2.7 vCPU-hours."]}}